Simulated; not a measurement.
{"step": "AlHCl2* → AlCl2* + H*", "face": "RuAl(100)", "about": "Part of a network of reactions for the thermal atomic layer deposition of RuAl on itself. The slab was cut from the crystal at rev-vdW-DF2's lattice (a = 2.993 Å), and is 8.8 Å thick, with its lowest 57% of atoms held and Al outermost. In rev-vdW-DF2 it had the lowest surface energy of 8 endings of 5 low-index faces that aren't polar, each in its smallest cell, at chemical potentials midway between those of the film's equilibria with its two neighbouring solids. In rev-vdW-DF2's tests of this slab with Cl, CO and an adatom, a finer k-mesh than the energies' moved an energy of adsorption by up to 0.02 eV (0.9%), a wider cell (where the site was the same) by 0.02 eV (0.9%), and more held layers by 0.02 eV (1.2%), where the percentages are of those energies' mean size.", "method": "Plane-wave PAW DFT in our DFT code. rev-vdW-DF2 made the structures and vibrations, from starts that learned potentials proposed, and r²SCAN+rVV10, optB88-vdW and RPBE are single points on those structures. optB88-vdW is close kin to rev-vdW-DF2, so their agreement shows little, and RPBE has no dispersion, so it binds large fragments too weakly. A star marks what is adsorbed. Each fragment is alone in its cell on a clean face, where a film that grows is crowded and rough. Energies are electronic, with no zero-point energy unless they say so. The slab is Al48Ru36, with its lowest 48 atoms held, in a cell of 1.07 nm² by 25 Å, with a dipole correction. Its k-mesh is 2×2 shifted for structures and 3×3 for energies, which are extrapolated from a Gaussian smearing of 0.2 eV. Each energy had a search for lower electronic states. rev-vdW-DF2's also tested for a magnet, and the other methods have spin only where it found one. Wavenumbers are with the slab held still, so by the reduced mass the stretch of a bond to one of its atoms is too low, by up to about half where that atom is much the lighter. Reactants and products are each at their lowest found, and apart, from runs that aren't among those timed here. Free molecules and solids were relaxed in rev-vdW-DF2 too, in cells and meshes of their own, and each method has one cutoff for them and the slab. Atoms count as bonded within 1.22 times the sum of their covalent radii plus 0.1 Å, and hollows of different stacking aren't told apart.", "search": "The learned potential PET-MAD began 18 scans and 40 guesses with the bonds half made, and refined the lowest, which it also tried at 24 other places. Another learned potential climbed from 32 copies of the lowest tops. DFT tried 3 of the lowest paths, and a lower one may exist. Moves between sites and conformers are taken to be faster than the step. One calculator jumped between all these structures, which is the likely cause of any warning on its trajectory's energy.", "known_errors": ["Against 15 barriers of small molecules on Ru, Rh, Ir and NiAl, derived from measurements (three are those of functionals that match molecular beams, one of them RPBE), the mean absolute error was 0.41 eV (46% of the mean size) in rev-vdW-DF2, 0.50 (55%) in r²SCAN+rVV10, 0.35 (39%) in optB88-vdW and 0.16 (18%) in RPBE. On average rev-vdW-DF2 put the 7 from the gas 0.56 eV (77%) too low, the 5 splittings on the surface 0.29 eV (31%) too low and the 3 recombinations 0.28 eV (22%) too high. In rev-vdW-DF2, 29 differences between them of over 0.2 eV (0.87 on average) were 58% off, and 86% had the right sign. So rev-vdW-DF2 missed our pass mark (0.2 eV and 25%, with differences under 50% off and 85% right in sign). RPBE met it. Trends between faces are barely tested. No measured case had a halogen, a precursor or a large ligand, or was on Mo or a silicide.", "In all 26 whole reactions that were checked against tabulated enthalpies (of metal halides, carbonyls and RuO₄), all four methods put the way from the gaseous precursor to the film too far uphill, by a mean 1.6 to 1.9 eV a molecule (47% to 57% of the mean size). Their spread doesn't show this error, and how it's shared among the steps is unknown.", "A random 162 steps were searched again on PET-MAD alone, about three times as hard and from another seed. In rev-vdW-DF2 its top was over 0.1 eV lower (about 14% of a typical barrier) in 24, and that much higher in 11. Only 10 of the lower ones were converged saddles that lead to the products, and those were at most 0.5 eV lower.", "As a test of the program alone, VASP made r²SCAN+rVV10 single points on the same structures for 1099 steps of smaller fragments without spin. Its barriers differed from our DFT code's by a mean 0.004 eV (0.6% of their mean size), and by at most 0.03."], "outcome": "The top is a saddle that was converged on DFT's forces, with a negative curvature along its mode. DFT relaxations from its two sides gave the structures before and after it. Those could stop at 0.05 eV/Å, so either may be a shelf and no true minimum.", "top_above_the_reactants_eV": {"rev-vdW-DF2": 1.15, "r²SCAN+rVV10": 1.37, "optB88-vdW": 1.11, "RPBE": 1.06, "range": "0.31 eV, 26% of their mean size (0.26 eV without RPBE)"}, "top_above_the_free_molecule_eV": {"rev-vdW-DF2": -1.37, "r²SCAN+rVV10": -1.38, "optB88-vdW": -1.41, "RPBE": -0.77, "range": "0.64 eV, 52% of their mean size (0.04 eV without RPBE)", "signs": "agree"}, "reaction_energy_eV": {"rev-vdW-DF2": 0.9, "r²SCAN+rVV10": 1.12, "optB88-vdW": 0.84, "RPBE": 0.79, "range": "0.33 eV, 36% of their mean size (0.28 eV without RPBE)", "signs": "agree"}, "rates": {"about": "By transition-state theory, at kT/h over the highest in free energy of the top and the two sides, with no tunnelling, diffusion or count of equivalent paths. Where two fragments meet, a constant is per site, and is to be multiplied by both coverages. The adsorbate's atoms vibrate harmonically on a rigid slab, with imaginary modes and those under 50 cm⁻¹ raised to that, which understates the entropy of what is loosely bound.", "°C": [200, 300, 400], "forward": {"rev-vdW-DF2_zero_point_change_to_the_top_eV": -0.09, "rev-vdW-DF2_prefactor_over_the_top_at_300_°C_per_s": "3.6e+13", "log10_rate_constant_per_s": {"rev-vdW-DF2": [2.2, 4.2, 5.7], "r²SCAN+rVV10": [-0.1, 2.3, 4.1], "optB88-vdW": [2.6, 4.6, 6.0], "RPBE": [3.1, 5.0, 6.3], "range": [3.2, 2.7, 2.2], "range_without_RPBE": [2.7, 2.3, 1.9]}}, "backward": {"rev-vdW-DF2_zero_point_change_to_the_top_eV": -0.05, "rev-vdW-DF2_prefactor_over_the_top_at_300_°C_per_s": "7.1e+12", "log10_rate_constant_per_s": {"rev-vdW-DF2": [10.6, 11.0, 11.3], "r²SCAN+rVV10": [10.7, 11.1, 11.4], "optB88-vdW": [10.4, 10.9, 11.2], "RPBE": [10.4, 10.8, 11.2], "range": [0.3, 0.3, 0.2], "range_without_RPBE": [0.3, 0.2, 0.2]}}, "from_the_gas": {"about": "Of an ideal gas that is trapped at every collision, and then either leaves or takes this step, on 15 sites a nm².", "collisions_per_site_and_s_at_10_Pa": [8100.0, 7400.0, 6800.0], "log10_chance_per_collision": {"rev-vdW-DF2": [0.0, 0.0, 0.0], "r²SCAN+rVV10": [0.0, 0.0, 0.0], "optB88-vdW": [0.0, 0.0, 0.0], "RPBE": [0.0, 0.0, 0.0], "range": [0.0, 0.0, 0.0], "range_without_RPBE": [0.0, 0.0, 0.0]}}}, "in_rev-vdW-DF2": {"apart": {"AlHCl2*": "Al to 4 Al and 1 Ru; Cl to 1 Al (×2); H to 1 Al", "AlCl2*": "Al to 4 Al and 1 Ru; Cl to 1 Al", "H*": "H to 1 Al"}, "along_the_path": {"before": {"eV_against_the_top_on_the_structures_mesh": -1.16, "parting_Al1–H4_Å": 1.73, "bonded": "Al to 4 Al and 1 Ru; Cl to 1 Al (×2); H to 1 Al"}, "top": {"eV_against_the_top_on_the_structures_mesh": 0.0, "parting_Al1–H4_Å": 3.63, "bonded": "Al to 4 Al and 1 Ru; Cl to 1 Al (×2); H to 1 Al"}, "after": {"eV_against_the_top_on_the_structures_mesh": -0.25, "parting_Al1–H4_Å": 4.79, "bonded": "Al to 4 Al and 1 Ru; Cl to 1 Al (×2); H to 1 Al"}}, "at_the_top": {"bonds_to_the_slab_Å": {"Al1–Ru(s)": [2.38], "Al1–Al(s)": [2.8, 2.8, 2.8, 2.88], "Cl2–Al(s)": [2.77], "Cl3–Al(s)": [2.82], "H4–Al(s)": [1.74]}, "own_bonds_Å": {"Al1–Cl2": 2.19, "Al1–Cl3": 2.19}, "bader_charge_e": -0.54, "bader_charges_e": {"Al1": 1.93, "Cl2": -0.85, "Cl3": -0.84, "H4": -0.78}, "work_function_eV": {"clean": 3.36, "with_it": 4.08}, "d_band_centre_of_the_bonded_atoms_when_clean_eV": -1.24, "largest_move_of_a_slab_atom_Å": 0.58, "wavenumbers_cm-1": "293i 27 62 64 106 143 157 219 445 470 617 1288", "structure_Å": "Al1 0.00 0.00 1.69; Cl2 -0.47 1.79 2.87; Cl3 0.28 -1.81 2.88; H4 3.58 -0.61 1.57; Ru(s) -0.03 0.00 -0.68; Al(s) -0.54 2.26 0.14; Al(s) 2.30 0.38 0.13; Al(s) -2.31 -0.45 0.04; Al(s) 0.40 -2.27 0.10; Al(s) 4.39 -1.21 0.16"}}, "notes": ["No barrier was sought between the gas and its adsorbed state."], "run_times": ["a search for a fragment's poses with the learned potential PET-MAD (88 atoms): 419 s on 16 vCPUs (AMD EPYC).", "a search for a step's saddles with the learned potential PET-MAD (88 atoms): 445 s on 16 vCPUs (AMD EPYC).", "rev-vdW-DF2 search for a saddle and its ends in our DFT code, with the learned potential PET-MAD choosing the steps, 2 runs (88 atoms): 438 to 668 s each on 16 vCPUs (AMD EPYC).", "rev-vdW-DF2 relaxation of a slab in our DFT code (84 atoms): 28 s on 16 vCPUs (AMD EPYC).", "rev-vdW-DF2 single point on a slab in our DFT code, with a search for lower electronic states, 3 runs (84 to 88 atoms): 19 to 527 s each on 16 vCPUs (AMD EPYC, Intel Xeon).", "r²SCAN+rVV10 single point on a slab in our DFT code, with a search for lower electronic states, 2 runs (84 to 88 atoms): 89 to 181 s each on 16 vCPUs (AMD EPYC).", "optB88-vdW single point on a slab in our DFT code, with a search for lower electronic states, 2 runs (84 to 88 atoms): 42 to 62 s each on 16 vCPUs (AMD EPYC).", "RPBE single point on a slab in our DFT code, with a search for lower electronic states, 2 runs (84 to 88 atoms): 21 to 38 s each on 16 vCPUs (AMD EPYC).", "searches for saddles and their ends with a learned potential, and not DFT (88 atoms): 23 s on one shared H100.", "rev-vdW-DF2 force constants of an adsorbate by finite differences in our DFT code (88 atoms): 347 s on 16 vCPUs (AMD EPYC)."]}